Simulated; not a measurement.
{"formula": "KLuNiO3", "space_group": "Cmcm", "property": "refractive index and optical absorption", "method": {"name": "r²SCAN+U by independent particles, moved to HSE06's gap, without excitons, local fields, phonons or spin–orbit coupling", "program": "dft", "known_error": "We have no test on magnets, and in our tests on 54 other crystals with direct gaps over 1.2 eV, it missed the refractive index measured below the gap by 3% on average."}, "notes": ["In a magnet one shift for all transitions is crude, and those within an ion's own shell, which colour many such crystals, are missing.", "r²SCAN puts lutetium's filled 4f level too high, so it may form the valence top here or mix into it, where a real crystal's doesn't.", "The onsets share the error of HSE06's gap. In our tests on 44 magnetic insulators of 3d metals, HSE06 missed the measured gap, mostly an edge of absorption, by 0.7 eV on average, and was usually too wide.", "The remaining notes are on the crystal's structure and ground state.", "In our tests on oxides of divalent Mn or Ni, the gap in r²SCAN with a U was mostly too narrow, by up to 1.8 eV.", "r²SCAN+U can choose the wrong magnetic order, or give one to a crystal that really has none."], "values": {"refractive_index_at_long_wavelengths": 1.84, "electronic_permittivity": 3.39, "refractive_index_at_589_nm": 1.89, "refractive_index_at_589_nm_by_polarisation": {"along a": 1.91, "along b": 1.78, "along c": 1.96}, "birefringence_at_long_wavelengths": 0.148, "birefringence_at_589_nm": 0.176, "abbe_number": 23, "onset_of_direct_absorption_at_1_per_μm_eV": 3.46, "onset_above_band_gap_eV": 0.04, "onset_of_direct_absorption_at_10_per_μm_eV": 4.03, "direct_absorption_at_589_nm_per_μm": 0, "efficiency_of_an_ideal_solar_cell_0.5_μm_thick_by_direct_absorption_percent": 1.4}, "structure": {"cell": {"a": 3.401, "b": 12.431, "c": 8.915}, "sites": [["K", "4c", 0, 0.293, 0.25], ["Lu", "4a", 0, 0, 0], ["Ni", "4c", 0, 0.5662, 0.25], ["O", "4c", 0, 0.9741, 0.25], ["O", "8f", 0, 0.3889, 0.5455]], "relaxed_in": "r²SCAN+U (U = 2.4 eV on Ni)", "starting_structure": "a calculated one from the Open Quantum Materials Database"}, "ground_state": {"method": "r²SCAN+U", "program": "dft", "energy_above_hull_meV_per_atom": 186, "magnetic_order": "antiferromagnetic"}, "notes_on_the_results": {"notes": ["Every transition is moved up by 1.10 eV, which makes the least direct gap 3.44 eV, as in HSE06. The band gap in HSE06 is 3.42 eV, and without phonons nothing is absorbed between the two.", "The transition across r²SCAN+U's least direct gap is weak: its Kane energy 2|p|²/m is 0.33 eV, as a mean over polarisations (0.00 along a, 0.00 along b and 0.99 along c). That is summed over the 2 transitions within about 0.03 eV of the lowest. The first transition at that point whose mean Kane energy is 1 eV or more lies 1.81 eV higher.", "Some polarisation reaches 1 per μm at 3.44 eV, and at 3.75 eV all of them do, a spread of 0.31 eV. By axis, it is first reached at 3.65 eV along a, 3.75 eV along b and 3.44 eV along c.", "Up to 10 eV, the mean ε₂, smoothed by 0.1 eV, has peaks of 0.96 at 4.1 eV, 2.1 at 6.3 eV and 3.5 at 9.1 eV."]}, "run_times": {"this_property": ["HSE06 single point with band energies (24 atoms, 20 k-points, bands at 6 k-points, spin-polarised): 46 s on 16 vCPUs (AMD EPYC).", "r²SCAN+U single point with independent-particle optics (24 atoms, 120 k-points, 60-point k-mesh for the optics, 258 bands, k·p interpolation between the k-points, spin-polarised): 2.2 min on 16 vCPUs (AMD EPYC).", "r²SCAN+U single point with independent-particle optics (24 atoms, 120 k-points, 1 k-point for the optics, 76 empty bands, spin-polarised): 48 s on 16 vCPUs (AMD EPYC).", "Together these used 61 vCPU-minutes."]}}